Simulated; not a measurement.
{"formula": "C16H19BrO3", "space_group": "P-1", "property": "Bader charges", "method": {"name": "r²SCAN+rVV10, with Bader's analysis of the density", "program": "our DFT code", "known_error": "In our tests on over 100 crystals, our DFT code's and VASP's mean charges of an element differed by 0.01 e in the median, and by about 0.3 e at most, in perchlorates, where our DFT code's match a calculation with all the electrons."}, "notes": ["Sites are numbered by element in the order of the structure's list, and are given only where an element's atoms differ by 0.05 e or more.", "A Bader charge is not an oxidation state: in a salt it's usually smaller, and in an alloy it also counts how the atoms share the space.", "Our own script averages the atoms' charges, and gives any maximum of the density on a bond between two like atoms of a non-metal or metalloid to those atoms.", "The remaining notes are on the crystal's structure and ground state.", "In a crystal of molecules, the gap in r²SCAN+rVV10 was typically 35 to 45% narrower than by G₀W₀ in our tests."], "values": {"mean_charges_e": {"C": 0.19, "H": 0.03, "O": -1.17, "Br": -0.08}, "charges_of_unlike_sites_e": {"C1": 0.5, "C2": 0.01, "C3": 0.03, "C4": 0.01, "C5": 0.02, "C6": -0.02, "C7": 0.02, "C8": 0.41, "C9": 0.02, "C10": -0.13, "C11": 0.5, "C12": 0.01, "C13": -0.01, "C14": 1.63, "C15": 0.01, "C16": -0.01, "H1": 0.0, "H2": 0.0, "H3": 0.0, "H4": 0.09, "H5": 0.0, "H6": 0.11, "H7": 0.03, "H8": 0.0, "H9": 0.0, "H10": 0.01, "H11": 0.02, "H12": -0.02, "H13": 0.1, "H14": 0.03, "H15": 0.04, "H16": -0.01, "H17": 0.03, "H18": 0.08, "H19": 0.07, "O1": -1.12, "O2": -1.15, "O3": -1.23}, "mean_basin_volumes_Å3": {"C": 8.6, "H": 6.8, "O": 15.1, "Br": 36.0}}, "structure": {"cell": {"a": 8.588, "b": 9.212, "c": 10.407, "alpha": 108.81, "beta": 97.42, "gamma": 110.84}, "sites": [["C", "2i", 0.0347, 0.0943, 0.221], ["C", "2i", 0.0399, 0.7223, 0.5834], ["C", "2i", 0.0478, 0.158, 0.3789], ["C", "2i", 0.1524, 0.9908, 0.867], ["C", "2i", 0.1513, 0.4231, 0.9984], ["C", "2i", 0.1764, 0.3817, 0.8646], ["C", "2i", 0.2287, 0.807, 0.671], ["C", "2i", 0.2377, 0.2384, 0.4602], ["C", "2i", 0.2414, 0.872, 0.8287], ["C", "2i", 0.2718, 0.5733, 0.1063], ["C", "2i", 0.2874, 0.0488, 0.2562], ["C", "2i", 0.3172, 0.1138, 0.4157], ["C", "2i", 0.32, 0.4888, 0.8396], ["C", "2i", 0.3501, 0.4474, 0.6978], ["C", "2i", 0.4157, 0.6826, 0.084], ["C", "2i", 0.4388, 0.6397, 0.9497], ["H", "2i", 0.0203, 0.9538, 0.5992], ["H", "2i", 0.0303, 0.3904, 0.3974], ["H", "2i", 0.0298, 0.6791, 0.4703], ["H", "2i", 0.04, 0.3386, 0.0168], ["H", "2i", 0.1078, 0.2037, 0.1971], ["H", "2i", 0.0829, 0.2647, 0.7804], ["H", "2i", 0.1565, 0.0319, 0.9788], ["H", "2i", 0.1804, 0.7638, 0.8564], ["H", "2i", 0.2185, 0.1036, 0.8468], ["H", "2i", 0.2561, 0.0074, 0.4453], ["H", "2i", 0.2895, 0.7192, 0.6448], ["H", "2i", 0.301, 0.9139, 0.6449], ["H", "2i", 0.3095, 0.3528, 0.4444], ["H", "2i", 0.3316, 0.9493, 0.2191], ["H", "2i", 0.3591, 0.1534, 0.2277], ["H", "2i", 0.3771, 0.9365, 0.8917], ["H", "2i", 0.456, 0.1745, 0.4681], ["H", "2i", 0.4493, 0.2786, 0.0705], ["H", "2i", 0.5089, 0.7977, 0.1708], ["O", "2i", 0.108, 0.975, 0.1835], ["O", "2i", 0.2459, 0.2868, 0.6096], ["O", "2i", 0.4557, 0.548, 0.6656], ["Br", "2i", 0.2395, 0.6315, 0.2898]], "relaxed_in": "r²SCAN+rVV10", "starting_structure": "a measured one from the Crystallography Open Database"}, "ground_state": {"method": "r²SCAN+rVV10", "program": "our DFT code", "energy_above_hull_meV_per_atom": 158, "magnetic_order": "none"}, "notes_on_the_results": {"notes": ["The remaining notes are on the crystal's structure and ground state.", "Its volume ends 8% smaller than in the measured structure from which it began. The calculation leaves out thermal and zero-point expansion."]}, "run_times": {"this_property": ["Our DFT code, r²SCAN+rVV10 single point with Bader charges (78 atoms, 60 k-points): 32 s on 16 vCPUs (AMD EPYC)."]}}